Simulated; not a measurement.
{"formula": "SrCaZnSbP", "space_group": "Cmc2_1", "property": "relaxed structure and formation energy", "method": {"name": "r²SCAN+rVV10", "program": "dft", "known_error": "On compounds with a large volume per atom in our tests, it missed measured formation enthalpies by 0.06 eV per atom and volumes by 1.7% on average. Its competing phases and elements may have used any of our builds. Put on one zero, their energies agreed within 0.13 meV per atom in nine of ten, but about one magnetic run in fifty ended in another state."}, "notes": ["A learned potential took the relaxation's first steps, and DFT finished it. No distortion of lower symmetry was looked for, except any that an order of spins or orbitals brings, so the crystal may be unstable against one.", "The values with spin–orbit coupling rest on a further run, with no atom moved. All the others leave it out.", "The hull is built from a list of measured and predicted phases of these elements, in the same method. Most of those were relaxed by a learned potential and then loosely by DFT, which in a few left the potential's cell as it was.", "Our list of phases has no other structure of this formula, so none was compared."], "caution": "Some of these results are doubtful; see the notes after them.", "structure": {"cell": {"a": 4.272, "b": 17.81, "c": 7.123}, "sites": [["Sr", "4a", 0, 0.0093, 0], ["Ca", "4a", 0, 0.1915, 0.2372], ["Zn", "4a", 0, 0.3642, 0.0627], ["Sb", "4a", 0, 0.1708, 0.7522], ["P", "4a", 0, 0.4225, 0.7712]], "relaxed_in": "r²SCAN+rVV10", "before_relaxation": {"source": "a calculated one from the Open Quantum Materials Database", "space_group": "Cmc2_1", "cell": {"a": 4.296, "b": 17.854, "c": 7.192}, "sites": [["Sr", "4a", 0, 0.0095, 0], ["Ca", "4a", 0, 0.1909, 0.2405], ["Zn", "4a", 0, 0.3638, 0.0642], ["Sb", "4a", 0, 0.1713, 0.7568], ["P", "4a", 0, 0.4226, 0.7717]]}}, "values": {"formation_energy_eV_per_atom": -1.036, "energy_above_hull_meV_per_atom": 55, "cohesive_energy_eV_per_atom": 3.47, "band_gap_eV": 0.34, "gap_is_direct": false, "least_direct_gap_eV": 1.03, "density_g_per_cm3": 4.24, "volume_Å3_per_atom": 27.1, "magnetic_order": "none", "formation_energy_with_spin_orbit_eV_per_atom": -1.036, "band_gap_with_spin_orbit_eV": 0.31, "least_direct_gap_with_spin_orbit_eV": 1.0, "dimensions_of_bonding": 3, "is_polar": true, "nearest_neighbours_Å": {"Zn–P": 2.32, "Zn–Sb": 2.6, "Ca–P": 2.96, "Sr–P": 3.1}, "neighbours": {"Sr": "4 P (2 at 3.10 and 2 at 3.13 Å), 2 Sb at 3.37 and 3.68 Å, 2 Zn at 3.38 Å, 2 Sr at 3.58 Å and 1 Ca at 3.66 Å", "Ca": "2 P at 2.96 Å (92° apart), 4 Sb (2 at 3.25, 1 at 3.47 and 1 at 3.69 Å), 3 Zn (2 at 3.30 and 1 at 3.32 Å) and 1 Sr at 3.66 Å", "Zn": "1 P at 2.32 Å and 2 Sb at 2.60 Å", "Sb": "2 Zn at 2.60 Å (110° apart), 4 Ca (2 at 3.25, 1 at 3.47 and 1 at 3.69 Å) and 2 Sr at 3.37 and 3.68 Å", "P": "1 Zn at 2.32 Å, 2 Ca at 2.96 Å and 4 Sr (2 at 3.10 and 2 at 3.13 Å)"}, "lowest_mixture_of_other_formulas": [{"formula": "SrCaZnP2", "space_group": "Cmc2_1", "share_of_atoms": 0.5, "formation_energy_eV_per_atom": -1.174, "structure_is_from": "OQMD"}, {"formula": "SrCaZnSb2", "space_group": "Cmc2_1", "share_of_atoms": 0.5, "formation_energy_eV_per_atom": -1.009, "structure_is_from": "OQMD"}], "energy_above_that_mixture_meV_per_atom": 55}, "notes_on_the_results": {"notes": ["With a gap as narrow as this crystal's, r²SCAN+rVV10 can put the wrong valley lowest, as it does in Ge.", "Through its 4 P, Sr shares edges with 4 Sr, and corners with 4 Sr (Sr–P–Sr 127°). That count leaves out Ca, Zn and Sb.", "The formation energy is relative to fcc Sr (ferromagnetic in r²SCAN+rVV10, unlike the real metal; the moments lower that metal by about 8 meV per Sr atom), fcc Ca, hcp Zn, rhombohedral Sb and black P (measured enthalpies usually start from red P or else from white P, which lies higher).", "No moments survive from a start with parallel spins.", "The band gap is indirect, from Γ to a point near k = (0.44, 0, 0). The least direct gap lies at a point near k = (0, 0.17, 0). Here k is in the reciprocal axes of the conventional cell.", "In r²SCAN+rVV10, a gap as narrow as this crystal's is often half the real one, or less."]}, "run_times": {"relaxation_and_ground_state": ["The learned potential PET-MAD, first guess at the structure, which DFT may not use (10 atoms): 12 s on 4 vCPUs (AMD EPYC).", "r²SCAN+rVV10 single point, 6 runs (10 atoms): from 8 s (48 k-points, light settings) to 23 s (192 k-points) on 4 vCPUs (AMD EPYC), summing to 91 s.", "r²SCAN+rVV10 relaxation (10 atoms, 80 k-points, 6 steps): 12 s on 16 vCPUs (AMD EPYC).", "r²SCAN+rVV10 single point with band energies (10 atoms, 120 k-points, bands at 119 k-points): 31 s on 16 vCPUs (Intel Xeon).", "r²SCAN+rVV10 single point with band energies, 2 runs (10 atoms, 120 k-points): 17 s (bands at 7 k-points) and 19 s (bands at 24 k-points) on 4 vCPUs (AMD EPYC).", "r²SCAN+rVV10+SOC single point with band energies (10 atoms, 48 k-points, bands at 13 k-points): 16 s on 16 vCPUs (AMD EPYC).", "Together these used 25 vCPU-minutes."]}}